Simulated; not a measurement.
{"formula": "TlPuSiS4", "space_group": "P-1", "property": "effective masses", "method": {"name": "r²SCAN+rVV10 without spin–orbit coupling or phonons, as the bare bands' conductivity masses, averaged over each edge's carriers at 300 K", "program": "The DFT code and BoltzTraP2 26.3.1"}, "notes": ["A carrier's mass is the harmonic mean over directions.", "The distance to the next band is the least at one k-point, among the states within 0.1 eV of the edge.", "A density-of-states mass is that of one band with both spins which would hold as many carriers.", "The moments are held in their order, which a real crystal may have lost at 300 K. Another order, even of nearly the same energy, can halve or double a heavy mass.", "Values are capped at 50 mₑ. A heavier mass is only rough, and the interpolation's noise can make it far too light.", "In reality an actinide's 5f bands are much changed by spin–orbit coupling and by correlation, which are left out, so the figures for any edge that is made of them are only a rough guide.", "Coordinates of k are in the reciprocal axes of the conventional cell.", "The remaining notes are on the crystal's structure and ground state.", "A partly filled 5f shell has several states in r²SCAN, and a calculation can end in one that is up to 0.1 eV per atom above the lowest, with another gap and another ranking of the magnetic orders. An order of the 5f electrons can distort a crystal far more here than it really does: in our tests it strained a cubic one by 3.5%.", "r²SCAN puts the filled 5f levels of plutonium too high and the empty ones too low, so the real gap may be much wider than r²SCAN's.", "With spin–orbit coupling a gap in r²SCAN+rVV10 is usually too narrow, so it needn't be nearer the real one than the gap without.", "r²SCAN+rVV10 can choose the wrong magnetic order, or give one to a crystal that really has none."], "caution": "Some of these results are doubtful; see the notes after them.", "structure": {"cell": {"a": 6.473, "b": 6.574, "c": 8.565, "alpha": 89.39, "beta": 71.95, "gamma": 84.98}, "sites": [["Tl", "2i", 0.2355, 0.2483, 0.0652], ["Pu", "2i", 0.2647, 0.2872, 0.5524], ["Si", "2i", 0.2853, 0.7506, 0.3153], ["S", "2i", 0.0857, 0.7696, 0.1629], ["S", "2i", 0.0954, 0.7287, 0.5673], ["S", "2i", 0.4854, 0.5108, 0.7345], ["S", "2i", 0.4871, 0.9942, 0.2898]], "relaxed_in": "r²SCAN+rVV10", "starting_structure": "a calculated one from the Alexandria database"}, "values": {"electron_mass_mₑ": 11, "electron_masses_by_direction_mₑ": {"at 7° from [1−10]": 4.0, "at 8° from [110]": 42, "at 6° from the normal to the ab plane": "over 50"}, "electron_density_of_states_mass_mₑ": 8.1, "effective_density_of_conduction_states_at_300_K_per_cm3": 5.8e+20, "conduction_bottom_at": "Γ", "distance_to_the_next_conduction_band_of_its_spin_eV": 0.03, "distance_to_the_conduction_bottom_of_the_other_spin_eV": 1.07, "hole_mass_mₑ": 24, "hole_masses_by_direction_mₑ": {"at 2° from the normal to the ac plane": 11, "at 4° from a": 39, "at 4° from the normal to the ab plane": "over 50"}, "hole_density_of_states_mass_mₑ": 11, "effective_density_of_valence_states_at_300_K_per_cm3": 9e+20, "valence_top_at": "zone-boundary point k = (0.5, 0, 0.5)", "distance_to_the_next_valence_band_of_its_spin_eV": 0.0, "distance_to_the_valence_top_of_the_other_spin_eV": 1.05}, "ground_state": {"method": "r²SCAN+rVV10", "program": "dft", "energy_above_hull_meV_per_atom": 0, "magnetic_order": "ferromagnetic", "kind_of_order_is_decided_in_this_method": false}, "notes_on_the_results": {"notes": ["Electrons, whose edge lies at Γ: 3.97 mₑ at 7° from [1−10], 41.5 at 8° from [110] and 180 at 6° from the normal to the ab plane, with a harmonic mean of 10.6. Their density-of-states mass, that of one band with both spins which would hold as many carriers as all their valleys do, is 8.11 mₑ. At the edge's own wavevector, the next band of its spin lies 0.25 eV higher. Among the states within 0.1 eV of the edge, that vertical distance falls to about 0.03 eV. The other spin's edge lies about 1.07 eV higher.", "Holes, whose edge lies at the zone-boundary point k = (0.5, 0, 0.5): 10.6 mₑ at 2° from the normal to the ac plane, 39.1 at 4° from a and 200 at 4° from the normal to the ab plane, with a harmonic mean of 24.0. Their density-of-states mass, that of one band with both spins which would hold as many carriers as all their valleys do, is 10.9 mₑ. At the edge's own wavevector, the next band of its spin lies 0.13 eV lower. Among the states within 0.1 eV of the edge, that vertical distance falls to zero. The other spin's edge lies about 1.05 eV lower.", "HSE06 puts the valence top at zone-boundary point k = (0, 0, 0.5), so the holes' masses may differ from these.", "The gap of these bands, 0.78 eV, is well under HSE06's, 2.75, so their edges may be other states than the real ones, or have other shapes.", "The remaining notes are on the crystal's structure and ground state.", "The crystal's relaxation began in space group P2_1/m with 14 atoms in the primitive cell, and didn't keep that symmetry.", "One compound that might be among its lowest competing phases, Pu₄Si₃S₁₂ (structure by analogy, space group R3c, with 38 atoms in its primitive cell), went uncalculated, so the energy above the hull may be too low.", "The ground state's moments on plutonium are the spins alone, without the orbital moments that spin–orbit coupling brings. The real moments on plutonium, and their order, may be quite different, or they may vanish.", "The magnetic order is undecided, since an order that lay near or below parallel spins in rougher runs has no final run on this structure."], "on_the_method": {"known_error": "We have no test on magnets or on bands as narrow as its electrons' and holes', whose masses depend strongly on the functional, and whose real carriers often hop as small polarons."}}, "run_times": {"this_property": ["r²SCAN+rVV10 single point with band energies, 5 runs (14 atoms, 120 k-points, spin-polarised): from 2.2 min (bands at 2 k-points) to 4.9 min (bands at 320 k-points) on 16 vCPUs (Intel Xeon), summing to 17 min.", "BoltzTraP2, band interpolation and Boltzmann transport (14 atoms, 10 bands, 367 irreducible k-points): 6 s on 4 vCPUs (AMD EPYC).", "Together these used 4.5 vCPU-hours."]}}